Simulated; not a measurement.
{"formula": "C21H21NO", "space_group": "P1", "property": "electric field gradients and quadrupole couplings", "method": {"name": "r²SCAN+rVV10", "program": "dft", "known_error": "In our tests on 74 crystals, 83 quadrupole couplings of various elements lay typically 10% from the measured ones, and within 25% four times in five, though small ones can be far off."}, "notes": ["The gradients are for atoms at rest. Vzz is the tensor's principal value of largest size. A coupling is the size of eQVzz/h, for the isotope's tabulated quadrupole moment Q (Stone, IAEA, INDC(NDS)-0833, 2021). A site's number counts its element's sites in the structure's order.", "Our tests had no ²H, and no ¹⁴N in a molecule. Where water or a CH₃, NH₃ or NH₄ group turns, a measured coupling is an average, and can be far smaller.", "The remaining notes are on the crystal's structure and ground state.", "In a crystal of molecules, the gap in r²SCAN+rVV10 was typically 35 to 45% narrower than by G₀W₀ in our tests."], "caution": "Some of these results are doubtful; see the notes after them.", "values": {"sites": {"C1": {"Vzz_1e21_V_per_m2": 3.13, "asymmetry": 0.07}, "C2": {"Vzz_1e21_V_per_m2": 3.05, "asymmetry": 0.15}, "C3": {"Vzz_1e21_V_per_m2": 3.18, "asymmetry": 0.16}, "C4": {"Vzz_1e21_V_per_m2": 2.77, "asymmetry": 0.28}, "C5": {"Vzz_1e21_V_per_m2": 2.59, "asymmetry": 0.4}, "C6": {"Vzz_1e21_V_per_m2": -1.1, "asymmetry": 0.94}, "C7": {"Vzz_1e21_V_per_m2": 3.06, "asymmetry": 0.09}, "C8": {"Vzz_1e21_V_per_m2": 2.7, "asymmetry": 0.71}, "C9": {"Vzz_1e21_V_per_m2": 3.06, "asymmetry": 0.12}, "C10": {"Vzz_1e21_V_per_m2": 3.31, "asymmetry": 0.96}, "C11": {"Vzz_1e21_V_per_m2": 1.1, "asymmetry": 0.26}, "C12": {"Vzz_1e21_V_per_m2": 2.55, "asymmetry": 0.28}, "C13": {"Vzz_1e21_V_per_m2": 0.24, "asymmetry": 0.16}, "C14": {"Vzz_1e21_V_per_m2": 3.99, "asymmetry": 0.28}, "C15": {"Vzz_1e21_V_per_m2": 2.97, "asymmetry": 0.2}, "C16": {"Vzz_1e21_V_per_m2": 2.69, "asymmetry": 0.27}, "C17": {"Vzz_1e21_V_per_m2": 3.33, "asymmetry": 0.11}, "C18": {"Vzz_1e21_V_per_m2": 2.93, "asymmetry": 0.19}, "C19": {"Vzz_1e21_V_per_m2": 3.29, "asymmetry": 0.06}, "C20": {"Vzz_1e21_V_per_m2": 2.78, "asymmetry": 0.19}, "C21": {"Vzz_1e21_V_per_m2": 3.29, "asymmetry": 0.07}, "H1": {"Vzz_1e21_V_per_m2": 2.85, "asymmetry": 0.05, "isotope": "2H", "quadrupole_coupling_size_MHz": 0.197, "highest_NQR_line_MHz": 0.15}, "H2": {"Vzz_1e21_V_per_m2": 2.75, "asymmetry": 0.03, "isotope": "2H", "quadrupole_coupling_size_MHz": 0.19, "highest_NQR_line_MHz": 0.144}, "H3": {"Vzz_1e21_V_per_m2": 2.62, "asymmetry": 0.07, "isotope": "2H", "quadrupole_coupling_size_MHz": 0.181, "highest_NQR_line_MHz": 0.139}, "H4": {"Vzz_1e21_V_per_m2": 2.66, "asymmetry": 0.04, "isotope": "2H", "quadrupole_coupling_size_MHz": 0.183, "highest_NQR_line_MHz": 0.139}, "H5": {"Vzz_1e21_V_per_m2": 2.86, "asymmetry": 0.06, "isotope": "2H", "quadrupole_coupling_size_MHz": 0.197, "highest_NQR_line_MHz": 0.151}, "H6": {"Vzz_1e21_V_per_m2": 2.78, "asymmetry": 0.02, "isotope": "2H", "quadrupole_coupling_size_MHz": 0.192, "highest_NQR_line_MHz": 0.145}, "H7": {"Vzz_1e21_V_per_m2": 2.8, "asymmetry": 0.01, "isotope": "2H", "quadrupole_coupling_size_MHz": 0.193, "highest_NQR_line_MHz": 0.146}, "H8": {"Vzz_1e21_V_per_m2": 2.78, "asymmetry": 0.06, "isotope": "2H", "quadrupole_coupling_size_MHz": 0.192, "highest_NQR_line_MHz": 0.147}, "H9": {"Vzz_1e21_V_per_m2": 2.98, "asymmetry": 0.13, "isotope": "2H", "quadrupole_coupling_size_MHz": 0.206, "highest_NQR_line_MHz": 0.162}, "H10": {"Vzz_1e21_V_per_m2": 2.86, "asymmetry": 0.07, "isotope": "2H", "quadrupole_coupling_size_MHz": 0.198, "highest_NQR_line_MHz": 0.152}, "H11": {"Vzz_1e21_V_per_m2": 2.94, "asymmetry": 0.06, "isotope": "2H", "quadrupole_coupling_size_MHz": 0.203, "highest_NQR_line_MHz": 0.155}, "H12": {"Vzz_1e21_V_per_m2": 2.76, "asymmetry": 0.03, "isotope": "2H", "quadrupole_coupling_size_MHz": 0.191, "highest_NQR_line_MHz": 0.144}, "H13": {"Vzz_1e21_V_per_m2": 2.89, "asymmetry": 0.07, "isotope": "2H", "quadrupole_coupling_size_MHz": 0.2, "highest_NQR_line_MHz": 0.153}, "H14": {"Vzz_1e21_V_per_m2": 2.89, "asymmetry": 0.06, "isotope": "2H", "quadrupole_coupling_size_MHz": 0.2, "highest_NQR_line_MHz": 0.153}, "H15": {"Vzz_1e21_V_per_m2": 2.91, "asymmetry": 0.06, "isotope": "2H", "quadrupole_coupling_size_MHz": 0.201, "highest_NQR_line_MHz": 0.154}, "H16": {"Vzz_1e21_V_per_m2": 2.72, "asymmetry": 0.06, "isotope": "2H", "quadrupole_coupling_size_MHz": 0.188, "highest_NQR_line_MHz": 0.144}, "H17": {"Vzz_1e21_V_per_m2": 2.9, "asymmetry": 0.09, "isotope": "2H", "quadrupole_coupling_size_MHz": 0.2, "highest_NQR_line_MHz": 0.155}, "H18": {"Vzz_1e21_V_per_m2": 2.68, "asymmetry": 0.06, "isotope": "2H", "quadrupole_coupling_size_MHz": 0.186, "highest_NQR_line_MHz": 0.142}, "H19": {"Vzz_1e21_V_per_m2": 2.88, "asymmetry": 0.03, "isotope": "2H", "quadrupole_coupling_size_MHz": 0.199, "highest_NQR_line_MHz": 0.151}, "H20": {"Vzz_1e21_V_per_m2": 2.88, "asymmetry": 0.07, "isotope": "2H", "quadrupole_coupling_size_MHz": 0.199, "highest_NQR_line_MHz": 0.153}, "H21": {"Vzz_1e21_V_per_m2": 2.63, "asymmetry": 0.09, "isotope": "2H", "quadrupole_coupling_size_MHz": 0.182, "highest_NQR_line_MHz": 0.141}, "O": {"Vzz_1e21_V_per_m2": -16.3, "asymmetry": 0.13, "isotope": "17O", "quadrupole_coupling_size_MHz": 10.1, "highest_NQR_line_MHz": 3.01}, "N": {"Vzz_1e21_V_per_m2": -8.09, "asymmetry": 0.06, "Vzz_axis": "at 90° to its shortest bond (to C)", "isotope": "14N", "quadrupole_coupling_size_MHz": 4.0, "highest_NQR_line_MHz": 3.06}}}, "structure": {"cell": {"a": 5.475, "b": 7.866, "c": 9.443, "alpha": 82.49, "beta": 76.65, "gamma": 80.11}, "sites": [["C", "1a", 0, 0, 0], ["C", "1a", 0.0979, 0.46, 0.7825], ["C", "1a", 0.1636, 0.0988, 0.3084], ["C", "1a", 0.1549, 0.4185, 0.3084], ["C", "1a", 0.2035, 0.6699, 0.1122], ["C", "1a", 0.2617, 0.9397, 0.4026], ["C", "1a", 0.2556, 0.9359, 0.952], ["C", "1a", 0.3111, 0.4956, 0.1685], ["C", "1a", 0.3554, 0.7736, 0.008], ["C", "1a", 0.4157, 0.1961, 0.4438], ["C", "1a", 0.4459, 0.0028, 0.4783], ["C", "1a", 0.5305, 0.4086, 0.1017], ["C", "1a", 0.5352, 0.3107, 0.4927], ["C", "1a", 0.6942, 0.259, 0.596], ["C", "1a", 0.7041, 0.5741, 0.6358], ["C", "1a", 0.7964, 0.3968, 0.6515], ["C", "1a", 0.8087, 0.6927, 0.692], ["C", "1a", 0.8484, 0.901, 0.1055], ["C", "1a", 0.9948, 0.3424, 0.7248], ["C", "1a", 0.948, 0.7382, 0.1613], ["C", "1a", 1.0052, 0.6359, 0.7657], ["H", "1a", 0.0849, 0.7292, 0.8097], ["H", "1a", 0.1043, 0.8946, 0.4838], ["H", "1a", 0.1331, 0.5016, 0.3965], ["H", "1a", 0.2409, 0.0922, 0.1912], ["H", "1a", 0.2524, 0.4155, 0.8388], ["H", "1a", 0.4033, -0.0286, 0.5967], ["H", "1a", 0.3542, 0.8335, 0.3363], ["H", "1a", 0.3795, 0.0124, 0.8714], ["H", "1a", 0.4974, 0.4467, 0.4554], ["H", "1a", 0.555, 0.7272, 0.9709], ["H", "1a", 0.6034, 0.2821, 0.1484], ["H", "1a", 0.6441, 0.9466, 0.4412], ["H", "1a", 0.5465, 0.6205, 0.5825], ["H", "1a", 0.6422, 0.4591, -0.0005], ["H", "1a", 0.6495, 0.9498, 0.1436], ["H", "1a", 0.7385, 0.83, 0.6796], ["H", "1a", 0.8223, 0.6639, 0.242], ["H", "1a", 0.9568, 0.122, 0.325], ["H", "1a", 1.0671, 0.2053, 0.7332], ["H", "1a", 0.9199, 0.1261, 0.9566], ["H", "1a", 0.9628, 0.4167, 0.2938], ["O", "1a", 0.7545, 0.1054, 0.6427], ["N", "1a", 0.2481, 0.2432, 0.3573]], "relaxed_in": "r²SCAN+rVV10", "starting_structure": "a measured one from the Crystallography Open Database"}, "ground_state": {"method": "r²SCAN+rVV10", "program": "dft", "energy_above_hull_meV_per_atom": 168, "magnetic_order": "none"}, "notes_on_the_results": {"notes": ["By Löwdin's projections, N's p orbital along the axis of Vzz holds 1.55 electrons, and the two across it 1.17 each on average. These counts move charge from anions to cations, so they compare only between sites with like neighbours, and to about 0.03 electron. In our tests such counts followed large changes of a gradient, but not always those of about 10%.", "Where the asymmetry is near 1, Vzz's sign and axis say little.", "The remaining notes are on the crystal's structure and ground state.", "The crystal's relaxation moved far from the starting structure.", "Its volume ends 9% smaller than in the measured structure from which it began. The calculation leaves out thermal and zero-point expansion."]}, "run_times": {"this_property": ["r²SCAN+rVV10 single point with electric field gradients (44 atoms, 112 k-points): 23 s on 16 vCPUs (AMD EPYC).", "r²SCAN+rVV10 single point (44 atoms, 112 k-points): 38 s on 16 vCPUs (AMD EPYC).", "Together these used 16 vCPU-minutes."]}}